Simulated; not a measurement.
{"property": "adsorption energy", "adsorbate": "Br2", "adsorbate_name": "bromine", "adsorbate_formula": "Br2", "surface": "bare monoclinic ZrO₂(-111)", "series": ["Adsorption of the halogens on bare monoclinic ZrO₂(-111), changing the halogen", "Adsorption of Br2 on bare oxides, changing the oxide"], "definition": "The energy of the slab with one adsorbate, less those of the relaxed clean slab and the free adsorbate, so that a negative one means binding. It has no zero-point, thermal or spin–orbit term.", "method": "Plane-wave PAW DFT, with a dipole correction and Gaussian smearing of 0.01 eV, extrapolated to none. r²SCAN+rVV10 relaxed the slabs at a cutoff of 570 eV with the Γ point. rev-vdW-DF2, RPBE-D3, HSE06-D3 and ωB97M-V are self-consistent single points on those structures, at 510 eV (570 for ωB97M-V). D3 is the dftd3 library's, with zero damping for RPBE and Becke–Johnson damping for HSE06. The free adsorbate is in a box, at Γ. The DFT code's cutoffs are the middle of a smooth edge, and its single points have its search for lower electronic states. The slab's runs have no spin, and that with the adsorbate was tested for a magnetic state.", "slab": "The slab was cut from the bulk crystal, with 3 trilayers, of which the lowest is held. Its back is bare and relaxed. Its cell has 72 O and 36 Zr, and one adsorbate on one side, which is 0.75 per nm².", "search": "The learned potential PET-MAD with D3 proposed poses from 80 starts and 24 further moves, and a second search proposed other sites for a product. DFT took a few steps in 12 trials, and went on to relax 5. The search was for the whole molecule, and didn't look for its reactions, whose products may lie much lower. Starts were put in contact, so a barrier may lie between the gas and a structure here.", "known_errors": "Against 25 measured energies of small molecules on bare MgO, TiO₂ and ZnO, r²SCAN+rVV10 passed our check. It missed them by 0.12 eV on average (20% of their mean), always binding too strongly, and changes between like cases by 0.08 eV (23%). The other methods' errors in the energies were 9% in rev-vdW-DF2, 17% in RPBE-D3, 24% in HSE06-D3 and 19% in ωB97M-V. None of those adsorbates had Br, so this case counts as unchecked. In 76 adsorptions of molecules on silicon and, less often, its oxide and nitride, mostly weak ones, the mean differences from our values corrected to CCSD(T) were 8% (0.05 eV) for r²SCAN+rVV10, 10% for rev-vdW-DF2, 12% for ωB97M-V, 15% for RPBE-D3 and 17% for HSE06-D3. In 70 random cases, two searches that were at least as thorough as this one differed by over 0.05 eV in five (by up to 1.2 eV, or about 50%), and in a sixth only one of them found a minimum with the molecule whole. So a lower structure is missed in a few per cent or more. In 25 cases, 1.3 to 2 times the area moved the energy by 0.02 eV on average (1%), and 0.19 at most. In 27 cases on nine crystalline faces, a slab half as thick again moved it by 0.01 eV on average (1%) and 0.08 at most, but on rutile TiO₂(110) the thickness moved it by up to 0.3 eV (12%).", "adsorption_energy_eV": {"r²SCAN+rVV10": -0.87, "rev-vdW-DF2": -0.77, "RPBE-D3": -0.67, "HSE06-D3": -0.89, "ωB97M-V": -0.64}, "agreement": "The 5 functionals agree on the sign. They span 0.25 eV, or 29% of r²SCAN+rVV10's value.", "lower_product_from_another_start": {"about": "So in r²SCAN+rVV10 the whole adsorbate is at best metastable. The barrier to this wasn't calculated and may be high, and other products may lie lower.", "binding": "It is split into Br (bonded to the surface's Zr) and Br (bonded to the surface's O and Zr). Within the adsorbate 1 Br–Br bond opened.", "energy_from_the_same_zero_eV": {"r²SCAN+rVV10": -1.18, "rev-vdW-DF2": -0.88, "RPBE-D3": -0.6, "HSE06-D3": -1.23, "ωB97M-V": -1.17}}, "log10_of_the_desorption_rate_per_s": {"about": "Only an estimate, which takes the binding energy for the barrier. Its prefactor of 1e15 per second is assumed, and could be off by two or three powers of ten. Each 0.1 eV of error in the energy is about another, and r²SCAN+rVV10 mostly binds too strongly, so the true rate is probably higher, and may lie outside the range. A reaction may come first.", "150 °C": {"r²SCAN+rVV10": 5, "range_over_the_functionals": [4, 7]}, "300 °C": {"r²SCAN+rVV10": 7, "range_over_the_functionals": [7, 9]}}, "in_r²SCAN+rVV10": {"geometry": {"about": "A bond here is a distance within 0.4 Å of the sum of two covalent radii, or 0.3 Å with H.", "binding": "1 of its Br is bonded to 1 Zr of the surface.", "bonds_to_the_surface": {"adsorbate Br to surface Zr (which had bonds to 6 O)": {"ang": [2.77], "bond_index_ICOBI": [0.34]}}, "height_of_its_lowest_Br_over_the_outermost_O_ang": 1.31, "its_most_changed_bonds_free_and_adsorbed_ang": {"Br–Br": [[2.287, 2.372]]}, "largest_move_in_the_slab_but_for_H_ang": {"O": 0.15}, "shortest_distance_to_its_periodic_images_ang": 9.98}, "parts_of_the_energy_eV": {"straining_the_slab": 0.14, "straining_the_adsorbate": 0.05, "joining_the_two_in_those_shapes": -1.06}, "rVV10's_term_within_the_whole_eV": -0.3, "bader_charges_e": {"net_on_the_adsorbate's_atoms": -0.1, "at_its_closest_bonds_before_and_after": {"adsorbate Br": [0.0, 0.0], "surface Zr (which had bonds to 6 O)": [2.65, 2.63]}}, "dipole_of_the_free_adsorbate_debye": 0.0, "shift_of_the_vacuum_level_on_adsorption_eV": -0.07, "vibrations": {"about": "Harmonic and unscaled. The slab is fixed but for atoms bonded to the adsorbate (unless 6.5 or more times as heavy as their partner), so some modes are partly the slab's. The zero-point change is with all of it fixed. The adsorbed list has only modes with over 12% of their kinetic energy on the adsorbate. Modes against the surface are rough, and those under 100 cm⁻¹ aren't listed.", "free_per_cm": [325], "adsorbed_per_cm": [276, 237, 133], "change_of_zero_point_energy_on_adsorption_eV": 0.02}, "other_relaxed_structures": [{"binding": "1 of its Br is bonded to 1 Zr of the surface; 1 of its Br is bonded to 1 O of the surface.", "closest_bonds": ["adsorbate Br to surface Zr (which had bonds to 6 O), 2.91 Å", "adsorbate Br to surface O (which had bonds to 2 Zr), 1.99 Å"], "energy_from_the_same_zero_eV": -0.77}], "structure": {"about": "In Å, from the slab's nearest atom, with z along the outward normal.", "cell_ang": [[11.97, 0.0, 0.0], [-4.981, 11.115, 0.0], [0.0, 0.0, 26.0]], "adsorbate": ["Br -1.63 0.69 1.79", "Br -3.69 1.50 2.63"], "nearest_atoms_of_the_slab": ["O 0.00 0.00 0.00", "Zr -1.94 0.44 -0.96", "O -3.88 -0.10 -0.56", "O -3.10 2.25 -0.81", "Zr -5.10 1.67 -0.68", "O -0.68 1.98 -1.65", "Zr 1.20 1.95 -0.42", "O -6.30 0.11 0.04", "O -2.95 4.71 0.47", "O -1.47 -1.57 -1.46"]}}, "orbital_levels_from_the_vacuum_eV": {"about": "A thin slab's edges differ from a thick crystal's, and may be those of either face. An empty level within 1.2 eV of the vacuum is left out.", "r²SCAN+rVV10": {"clean_slab_over_the_whole_zone": {"highest_filled": -6.85, "lowest_empty": -2.74}, "free_adsorbate": {"highest_filled": -7.11, "lowest_empty": -4.46}, "with_the_adsorbate_on_the_mesh": {"highest_filled": -6.81, "lowest_empty": -4.73, "shares_of_those_on_the_adsorbate": [0.0, 0.85]}}, "HSE06": {"clean_slab_over_the_whole_zone": {"highest_filled": -7.54, "lowest_empty": -2.34}, "free_adsorbate": {"highest_filled": -7.71, "lowest_empty": -4.01}, "with_the_adsorbate_on_the_mesh": {"highest_filled": -7.46, "lowest_empty": -4.32, "shares_of_those_on_the_adsorbate": [0.0, 0.86]}}}, "runs_below": "They are those on the slab with its adsorbate, and any that ran out of memory. The references' had like inputs, and are left out with their warnings. The first steps were stopped after six on purpose, which the DFT code can call a failure.", "run_times": ["search for poses with the learned potential PET-MAD-S 1.6.0 and D3 (110 atoms): 556 s on 16 vCPUs (Intel Xeon).", "r²SCAN+rVV10 first steps from several poses in the DFT code, 4 runs (110 atoms): 204 to 506 s each on 8 vCPUs (AMD EPYC, Intel Xeon).", "r²SCAN+rVV10 relaxation, 4 runs (110 atoms): 132 to 416 s each on 8 vCPUs (AMD EPYC, Intel Xeon).", "relaxations with a learned potential, and not DFT (110 atoms): 18 s on one shared H100.", "r²SCAN+rVV10 forces at displaced structures, for vibrations, in the DFT code (110 atoms): 1,223 s on 8 vCPUs (Intel Xeon).", "r²SCAN+rVV10 single point, 3 runs (110 atoms): 158 to 271 s each on 8 vCPUs (AMD EPYC).", "rev-vdW-DF2 and RPBE single points, 2 runs (110 atoms): 44 to 53 s each on 8 vCPUs (AMD EPYC, Intel Xeon).", "HSE06 single point, 2 runs (110 atoms): 401 to 809 s each on 8 vCPUs (AMD EPYC, Intel Xeon).", "ωB97M-V single point, 2 runs (110 atoms): 1,815 to 2,426 s each on 8 vCPUs (AMD EPYC, Intel Xeon)."]}